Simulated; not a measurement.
{"formula": "AgAl", "space_group": "Pmmn", "property": "plasma frequency and Fermi velocity", "method": {"name": "r²SCAN", "program": "The DFT code and BoltzTraP2 26.3.1", "known_error": "In our tests on 28 metals, its plasma frequencies missed the measured ones by 13% in the median and were mostly too high, most of all in the magnets Fe and FeSn, at 1.7 and 2.6 times the measured."}, "notes": ["BoltzTraP2 interpolated the bands from 3436 irreducible k-points. The sums over the Fermi surface are at 300 K, without spin–orbit coupling. The plasma frequency is Drude's, unscreened. All electrons are taken to have one mean free path λ, which isn't calculated. Correlations that make electrons heavier are left out."], "values": {"plasma_frequency_eV": 6.05, "rms_fermi_velocity_1e5_m_per_s": 10.1, "resistivity_times_mean_free_path_1e-16_ohm_m2": 14.4, "lowest_plasma_frequency_eV": 5.49, "highest_plasma_frequency_eV": 6.38, "resistivity_times_mean_free_path_along_best_axis_1e-16_ohm_m2": 13.2, "resistivity_times_mean_free_path_along_worst_axis_1e-16_ohm_m2": 16.8}, "structure": {"origin_choice": 2, "cell": {"a": 2.902, "b": 4.719, "c": 4.765}, "sites": [["Ag", "2a", 0.25, 0.25, 0.1036], ["Al", "2b", 0.25, 0.75, 0.4061]], "relaxed_in": "r²SCAN", "starting_structure": "a calculated one from the Alexandria database"}, "ground_state": {"method": "r²SCAN", "program": "dft", "energy_above_hull_meV_per_atom": 0, "magnetic_order": "none"}, "notes_on_the_results": {"notes": ["The plasma frequency is 6.38 eV along c, 6.25 along b and 5.49 along a, with a root mean square of 6.05.", "The resistivity times λ is 13.2 × 10⁻¹⁶ Ω m² along c, 13.7 along b and 16.8 along a, with a harmonic mean of 14.4."]}, "run_times": {"this_property": ["r²SCAN single point with band energies, 5 runs (4 atoms, 648 k-points): from 8 s (bands at 320 k-points) to 11 s (bands at 488 k-points) on 4 vCPUs (AMD EPYC), summing to 45 s.", "r²SCAN single point with band energies, 3 runs (4 atoms, 648 k-points): from 8 s (bands at 1,260 k-points) to 9 s (bands at 1,718 k-points) on 16 vCPUs, summing to 25 s.", "BoltzTraP2, band interpolation and Boltzmann transport, 3 runs (4 atoms, 4 bands): from 7 s (192 irreducible k-points) to 10 s (1,260 irreducible k-points) on 4 vCPUs (AMD EPYC), summing to 24 s.", "BoltzTraP2, band interpolation and Boltzmann transport (4 atoms, 4 bands, 3,436 irreducible k-points): 52 s on 32 vCPUs (AMD EPYC).", "Together these used 39 vCPU-minutes."]}}